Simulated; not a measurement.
{"formula": "Hf3Ni12Sn", "space_group": "P4/mmm", "property": "relaxed structure and formation energy", "method": {"name": "r²SCAN", "program": "dft", "known_error": "On alloys and other crystals with few anions or none in our tests, it missed measured formation enthalpies by 0.05 eV per atom and volumes by 1.5% on average. Its competing phases and elements may have used any of our builds. Put on one zero, their energies agreed within 0.13 meV per atom in nine of ten, but about one magnetic run in fifty ended in another state."}, "notes": ["A learned potential took the relaxation's first steps, and DFT finished it. No distortion of lower symmetry was looked for, except any that an order of spins or orbitals brings, so the crystal may be unstable against one.", "The values with spin–orbit coupling rest on a further run, with no atom moved. All the others leave it out.", "The hull is built from a list of measured and predicted phases of these elements, in the same method. Most of those were relaxed by a learned potential and then loosely by DFT, which in a few left the potential's cell as it was.", "In our tests the cohesive energies of 22 transition metals missed by 0.4 eV per atom on average, and a compound carries its elements' errors in proportion.", "The states at the Fermi level are averaged over about 0.1 eV.", "A label such as Hf1 counts that element's sites, in the structure's order.", "The formation energy is relative to hcp Hf, ferromagnetic fcc Ni and grey Sn.", "Our list of phases has no other structure of this formula, so none was compared.", "r²SCAN puts grey tin, the reference for Sn, about 0.1 eV per atom too far below white tin, the metal (against the real difference in Mehl et al., arXiv:2010.07168). So a metal's formation energy can be about 0.1 eV too high for each Sn atom, as our fit to measured intermetallics also finds, with a wide scatter. That changes its energy above the hull only where elemental Sn is a competing phase."], "values": {"formation_energy_eV_per_atom": -0.397, "energy_above_hull_meV_per_atom": 12, "cohesive_energy_eV_per_atom": 5.28, "band_gap_eV": 0.0, "states_at_fermi_level_per_eV_per_atom": 0.1, "unenhanced_sommerfeld_coefficient_mJ_per_K2_per_mol_of_atoms": 0.24, "density_g_per_cm3": 11.22, "volume_Å3_per_atom": 12.57, "magnetic_order": "none", "formation_energy_with_spin_orbit_eV_per_atom": -0.401, "band_gap_with_spin_orbit_eV": 0.0, "states_at_fermi_level_with_spin_orbit_per_eV_per_atom": 0.1, "dimensions_of_bonding": 3, "is_polar": false, "nearest_neighbours_Å": {"Hf–Ni": 2.6, "Ni–Ni": 2.6, "Ni–Sn": 2.61}, "neighbours": {"Hf1 and Hf2": "12 Ni at 2.60 to 2.62 Å [cuboctahedron]", "Ni1, Ni3 and Ni4": "8 Ni at 2.60 to 2.62 Å and 4 Hf at 2.61 to 2.62 Å [cuboctahedron]", "Ni2": "4 Sn at 2.61 Å and 8 Ni at 2.61 Å [cuboctahedron]", "Ni5": "2 Hf at 2.60 Å, 8 Ni (2 at 2.60 and 6 at 2.61 Å) and 2 Sn at 2.61 Å [cuboctahedron]", "Sn": "12 Ni at 2.61 Å [cuboctahedron]"}, "shortest_distances_of_other_pairs_Å": {"Hf–Sn": 3.67, "Hf–Hf": 3.69, "Sn–Sn": 3.69}, "lowest_mixture_of_other_formulas": [{"formula": "HfNi3", "space_group": "P6_3/mmc", "share_of_atoms": 0.75, "formation_energy_eV_per_atom": -0.501}, {"formula": "Ni3Sn2", "space_group": "Pnma", "share_of_atoms": 0.156, "formation_energy_eV_per_atom": -0.215, "structure_is_from": "the Materials Project"}, {"formula": "Ni", "share_of_atoms": 0.094}], "energy_above_that_mixture_meV_per_atom": 12}, "structure": {"cell": {"a": 3.693, "c": 14.744}, "sites": [["Hf", "1a", 0, 0, 0], ["Hf", "2g", 0, 0, 0.2508], ["Ni", "1c", 0.5, 0.5, 0], ["Ni", "1d", 0.5, 0.5, 0.5], ["Ni", "2h", 0.5, 0.5, 0.2507], ["Ni", "4i", 0, 0.5, 0.1249], ["Ni", "4i", 0, 0.5, 0.3746], ["Sn", "1b", 0, 0, 0.5]], "relaxed_in": "r²SCAN", "before_relaxation": {"source": "a calculated one from the Alexandria database", "space_group": "P4/mmm", "cell": {"a": 3.73, "c": 14.897}, "sites": [["Hf", "1a", 0, 0, 0], ["Hf", "2g", 0, 0, 0.2506], ["Ni", "1c", 0.5, 0.5, 0], ["Ni", "1d", 0.5, 0.5, 0.5], ["Ni", "2h", 0.5, 0.5, 0.2501], ["Ni", "4i", 0, 0.5, 0.1246], ["Ni", "4i", 0, 0.5, 0.3737], ["Sn", "1b", 0, 0, 0.5]]}}, "notes_on_the_results": {"notes": ["The relaxed crystal is itself among the listed phases, one from Alexandria.", "No lower state came from starting with parallel or opposed spins."]}, "run_times": {"relaxation_and_ground_state": ["The learned potential PET-OMat, first guess at the structure, which DFT may not use (16 atoms): 8 s on 4 vCPUs (Intel Xeon).", "r²SCAN single point, 7 runs (16 atoms): from 19 s (196 k-points, light settings) to 37 s (196 k-points, spin-polarised, light settings) on 4 vCPUs (Intel Xeon), summing to 3.5 min.", "r²SCAN single point, 5 runs: from 12 s (16 atoms, 1,014 k-points) to 74 s (32 atoms, 128 k-points, spin-polarised, light settings) on 16 vCPUs, summing to 2.5 min.", "r²SCAN relaxation (16 atoms, 196 k-points, 5 steps): 12 s on 16 vCPUs (AMD EPYC).", "r²SCAN single point with band energies (16 atoms, 256 k-points, bands at 123 k-points): 12 s on 16 vCPUs (AMD EPYC).", "r²SCAN single point with density of states (16 atoms, 98 k-points, 784-point k-mesh for the density of states): 13 s on 16 vCPUs (AMD EPYC).", "r²SCAN+SOC single point with density of states (16 atoms, 98 k-points, 784-point k-mesh for the density of states): 65 s on 16 vCPUs (Intel Xeon).", "Together these used 83 vCPU-minutes."]}}